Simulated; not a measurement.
{"formula": "Ga8As7P", "space_group": "F-43m", "property": "core-level shift in X-ray photoemission", "of": {"line": "As 3d", "reference": "arsenic, in space group 166"}, "method": {"name": "r²SCAN without spin–orbit coupling, with a core electron taken out of one atom in a supercell of 64 atoms, and the valence electrons relaxed (ΔSCF). Our own script subtracts the reference crystal's result", "program": "VASP 6.6.1, with our DFT code and pydefect 0.10.1 for a charged supercell's images", "known_error": "In our tests on 31 lines of mostly covalent crystals with a gap and no oxygen or halogen, it missed the measured shifts by 0.3 eV on average, usually too high, and by about 0.9 in diamond, AlN and ZnS, while in ionic oxides most shifts were about 1 eV too high."}, "notes": ["The hole leaves the supercell charged. The screening part includes a correction of +0.16 eV for its periodic images, with the electrons' permittivity of 11.3 that our DFT code gives in r²SCAN.", "Counted from the valence band's top, as the known error's measurements of such crystals are too, a shift tells as much of that top as of the atom's charge. Counted from the Fermi level, as most spectra are, the line would lie higher by up to that top's real distance from the conduction band. The top is r²SCAN's, whose error differs between kinds of state, so a small shift between two crystals with unlike tops may be the functional's.", "The sites of As are numbered as the structure lists them, and a value without a site is the mean over its atoms.", "A positive shift is a higher binding energy than the reference's. The initial-state part is from the level's depth in the ground state, and the screening part is positive where the hole is screened less well than in the reference. Satellites, vibrations and surfaces are left out.", "The level's depth is from the crystal's own cell, and the screening part from two runs of the supercell with the same settings, with the hole and without. There the hole's atom is a species of its own, and the others may have softer PAW files.", "The reference was calculated at its measured structure.", "The remaining notes are on the crystal's structure and ground state.", "The gap in r²SCAN is typically 20 to 30% too narrow, by our tests."], "caution": "Some of these results are doubtful; see the notes after them.", "values": {"binding_energy_from_the_valence_band_top_eV": 40.46, "binding_energy_shift_eV": -1.24, "initial_state_part_eV": -1.55, "screening_part_eV": 0.31, "binding_energy_from_the_valence_band_top_by_site_eV": {"As1": 40.43, "As2": 40.47}, "binding_energy_shift_by_site_eV": {"As1": -1.27, "As2": -1.23}, "initial_state_part_by_site_eV": {"As1": -1.58, "As2": -1.54}, "screening_part_by_site_eV": {"As1": 0.31, "As2": 0.31}, "counted_from": "the valence band's top", "reference_counted_from": "the Fermi level"}, "structure": {"cell": {"a": 11.278}, "sites": [["Ga", "16e", 0.1251, 0.1251, 0.1251], ["Ga", "16e", 0.6227, 0.6227, 0.6227], ["As", "4a", 0, 0, 0], ["As", "24g", -0.0001, 0.25, 0.25], ["P", "4b", 0.5, 0.5, 0.5]], "relaxed_in": "r²SCAN", "starting_structure": "an ordered model of a disordered alloy, made by putting other elements into a structure from the Materials Project or the Crystallography Open Database and relaxing it with the learned potential PET-OMat"}, "ground_state": {"method": "r²SCAN", "program": "our DFT code", "energy_above_hull_meV_per_atom": 3, "magnetic_order": "none"}, "notes_on_the_results": {"notes": ["In the supercell of the reference, arsenic, the hole raises the Fermi level by 0.2 eV, so these energies may all be too low by up to that much."]}, "run_times": {"this_property": ["Our DFT code, r²SCAN DFPT permittivity and Born charges with their ground state (16 atoms, 5×5×5 k-mesh, further k-points of its own for the field's response): 34 s on 16 vCPUs (AMD EPYC).", "pydefect, image-charge correction: 2 s on 4 vCPUs (AMD EPYC).", "Its runs, timed or not, include those on its reference."]}}